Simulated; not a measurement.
{"material": "amorphous SiO₂/largely crystalline HfO₂ with an oxide layer of 75% Gd and 25% Li", "family": "dipole layers between amorphous silica and largely crystalline hafnia", "design": {"dopant": "Gd", "codopant": "Li", "share": 25}, "added_cations_1e14_per_cm2": {"Gd": 5.44, "Li": 1.81}, "method": "Learned potentials made this structure. NEP89 quenched the two films, and PET-MAD relaxed them, and then, with every mass set to 25 u, melted the middle of the stack at 5000 K, held it at 3200 K for 4.5 ps, cooled it to 1400 K in 9 ps and then to 100 K, and relaxed it. r²SCAN in VASP at 420 eV (PAW, Γ point, dipole correction) then relaxed it for up to 12 steps, towards 0.12 eV/Å. Atoms tagged 0 stayed where the potentials put them, and those tagged 2 moved as one body. A threshold shift is the vacuum step of a blank, which is the same stack with a layer of HfO₂, less this stack's. The learned potential is poor for open 4f shells, so it melted Y in place of Gd, and only the DFT relaxation tells the two apart. There Gd is trivalent, with its 4f electrons held in the core, so their levels are left out of the gap. Our DFT code has no PAW file of Eu, Gd or Yb with 4f in the core, so VASP calculated these cells. The undoped ones are our DFT code's.", "check_against_measurements": "This method missed its check: for six elements, differences between mean shifts were 0.32 V off, where 0.25 was allowed and predicting no change gives 0.44. That supports a large change's direction, and not its size. The other quantities are unchecked. Measured with Gd alone, in other stacks: about −0.35 V from a cap of unknown dose, though +0.11 V without the gate's silicon overlayer (Caraveo-Frescas et al., Applied Physics Letters, 2012). No measured shift was compared for Li.", "limits": "There is no silicon channel, gate metal or fixed charge, and the layer was put at the interface by hand. The potentials have no explicit long-range electrostatics. PET-MAD's energies favour large dipoles more than r²SCAN's do, so it probably exaggerates differences between layers. The slab's free faces can set its gap. The melt's height is fixed by an assumed volume for each oxide, which the added thickness mostly repeats.", "note": "This is one small glass. Its step scatters from glass to glass by 0.6 to 1.2 V, depending on the layer, so only the mean of many is a prediction. A state's shares are of its weight inside VASP's PAW spheres, and another division would give other shares.", "zero_of_the_shifts": "The blank only adds HfO₂ to HfO₂, which should shift nothing, yet its vacuum step lies 0.26 ± 0.05 V from that of the stack with no layer, for an unknown cause. So the zero of these shifts is unsure by about that much, and those from the blank were mostly more negative than the measured ones.", "threshold_shift_of_all_cells_V": {"mean": -0.629, "standard_error": 0.085, "cells": 126, "mean_from_the_stack_with_no_layer": -0.366}, "r2SCAN": {"vacuum_step_hafnia_less_silica_eV": -1.19, "slab_gap_eV": 3.971, "highest_filled_state_shares": {"O": 0.92, "Si": 0.0, "Hf": 0.07, "Gd": 0.01, "Li": 0.0}, "lowest_empty_state_shares": {"O": 0.16, "Si": 0.0, "Hf": 0.77, "Gd": 0.06, "Li": 0.0}, "threshold_shift_V": 0.456, "largest_force_left_eV_per_angstrom": 0.084, "dopants": {"Gd": {"effective_coordination_number": 5.58, "oxygen_bond_angstrom": 2.314, "share_of_its_oxygens_on_Si": 0.46, "share_of_its_oxygens_on_Hf": 0.62}, "Li": {"effective_coordination_number": 3.61, "oxygen_bond_angstrom": 1.952, "share_of_its_oxygens_on_Si": 1.0, "share_of_its_oxygens_on_Hf": 0.25}}, "Si_O_Si_bridges": 40, "oxygens_on_one_Si": 16, "O_O_bonds": 0}, "structure_from_the_learned_potentials": {"cell_angstrom": [10.5, 10.5, 29.0], "elements": "O O Si O O O O O O O Si O O O Si Si O O Si Si O O Si Si O O Si O Si Si O Si Si Si Si Si O Si Si O Si O Si O O O O O Si O O O O O O Si O O O O O O O Si O O Si O O O O O O Hf Hf Hf O O O Hf O O O O O Hf O O O Hf Hf Hf O O O Hf O O O O O Hf O O O O O O O Hf O O O O Hf O Hf O O Hf Hf O O O Hf O O O O O Hf O Hf Hf Hf Hf O Hf O O O Hf O Hf O O O O O Gd O O Li Gd Gd Gd Gd Li O O Gd O", "tags": "101000101101001011110110100000111000111111111010111100001000001000010111221122212111221111121222212112122121221211111212211122222221111211122221111111111111111111", "positions_angstrom": [[8.469, 8.739, 10.212], [10.096, 2.97, 6.227], [1.052, 9.723, 11.374], [10.276, 7.886, 8.35], [8.275, 9.634, 7.707], [0.673, 5.413, 7.468], [8.554, 5.147, 10.331], [6.567, 9.819, 5.562], [1.109, 6.492, 9.951], [1.896, 2.82, 16.732], [7.968, 6.648, 6.576], [1.244, 3.154, 13.48], [10.433, 0.871, 7.771], [6.603, 4.826, 8.568], [7.747, 5.967, 13.392], [10.237, 1.318, 6.217], [7.332, 1.869, 13.029], [0.043, 7.762, 16.897], [7.79, 3.124, 12.164], [1.58, 5.386, 11.04], [8.426, 7.992, 5.72], [2.588, 0.968, 14.202], [3.474, 1.798, 9.994], [3.906, 7.888, 8.126], [3.156, 5.184, 10.83], [9.047, 0.356, 5.592], [1.273, 0.52, 8.602], [5.052, 3.951, 6.746], [8.095, 9.594, 6.094], [8.754, 8.41, 8.658], [6.624, 3.588, 11.066], [3.954, 9.459, 10.888], [1.166, 1.511, 13.565], [2.573, 0.771, 6.062], [4.541, 2.48, 7.197], [5.128, 10.182, 6.227], [2.51, 9.096, 11.583], [1.762, 4.695, 13.838], [8.809, 8.57, 11.827], [8.195, 7.174, 12.358], [6.939, 4.998, 10.136], [4.933, 9.847, 12.069], [1.094, 3.594, 17.864], [0.638, 4.111, 10.68], [1.253, 5.66, 12.603], [2.347, 10.496, 7.498], [3.796, 0.214, 9.89], [4.578, 6.407, 7.977], [9.635, 3.917, 10.209], [10.471, 1.031, 14.57], [5.882, 5.958, 10.812], [5.387, 3.065, 14.809], [7.896, 7.128, 8.145], [5.435, 1.147, 6.909], [3.135, 2.264, 6.401], [9.962, 4.317, 7.189], [9.028, 2.684, 11.135], [4.354, 2.448, 8.803], [2.32, 7.533, 7.887], [6.473, 6.124, 6.219], [8.878, 5.3, 6.466], [1.109, 0.936, 5.382], [4.172, 8.253, 9.717], [0.96, 6.769, 8.362], [9.624, 3.639, 8.636], [4.681, 8.892, 7.112], [5.628, 5.337, 7.369], [3.9, 2.358, 11.465], [3.78, 10.468, 5.303], [10.454, 8.657, 11.874], [4.948, 1.729, 17.63], [0.817, 10.002, 9.778], [5.742, 5.57, 21.687], [6.997, 2.068, 23.268], [8.598, 1.183, 18.225], [6.194, 2.767, 16.581], [8.465, 5.572, 21.873], [5.743, 2.068, 21.686], [5.705, 0.319, 23.643], [10.395, 8.857, 18.597], [5.703, 7.325, 23.642], [6.268, 7.27, 16.168], [5.705, 4.641, 17.287], [8.313, 8.67, 18.369], [0.45, 3.82, 23.634], [9.581, 7.32, 22.161], [0.843, 0.703, 12.116], [9.827, 7.149, 19.973], [8.516, 6.265, 14.754], [8.29, 7.342, 16.356], [1.777, 6.635, 16.664], [6.999, 9.067, 23.268], [8.253, 4.457, 12.94], [3.217, 2.071, 21.882], [5.745, 9.065, 21.684], [9.58, 3.82, 22.16], [0.451, 0.32, 23.635], [7.856, 1.484, 16.305], [8.467, 9.069, 21.874], [4.367, 0.294, 20.066], [8.394, 9.164, 15.484], [4.329, 7.323, 22.172], [8.554, 5.734, 17.549], [8.146, 7.318, 23.691], [2.892, 3.82, 23.694], [4.06, 7.261, 20.05], [5.704, 3.822, 23.643], [3.066, 9.738, 17.093], [8.144, 3.82, 23.686], [1.742, 9.069, 23.268], [5.273, 8.904, 18.274], [0.45, 7.32, 23.635], [9.683, 0.489, 19.975], [6.778, 6.657, 19.514], [5.038, 5.571, 19.013], [4.732, 3.822, 19.967], [8.013, 0.248, 14.552], [0.493, 5.564, 21.678], [3.298, 5.797, 17.99], [1.743, 5.568, 23.267], [6.998, 5.57, 23.268], [1.737, 7.886, 18.821], [10.18, 10.487, 17.431], [3.392, 4.754, 13.839], [9.58, 0.321, 22.162], [3.215, 9.073, 21.882], [2.891, 0.321, 23.697], [3.215, 5.572, 21.881], [0.49, 2.068, 21.68], [8.146, 0.319, 23.689], [4.331, 0.321, 22.173], [7.272, 2.731, 18.568], [6.716, 8.805, 19.555], [0.853, 1.675, 19.76], [3.339, 9.249, 19.031], [4.331, 3.823, 22.171], [9.503, 4.004, 20.134], [5.616, 1.884, 19.497], [1.823, 3.447, 19.366], [0.492, 9.065, 21.68], [8.463, 2.069, 21.874], [1.744, 2.07, 23.266], [2.889, 7.32, 23.695], [8.618, 5.622, 19.427], [7.058, 0.332, 19.389], [1.293, 5.366, 15.23], [10.318, 2.498, 18.15], [3.431, 7.282, 15.686], [1.918, 1.813, 9.407], [4.904, 5.582, 15.405], [0.766, 5.18, 17.891], [1.752, 0.05, 19.234], [9.276, 0.878, 11.76], [1.51, 0.724, 16.337], [1.798, 5.89, 19.814], [4.726, 4.502, 12.141], [4.794, 1.166, 13.376], [4.325, 6.384, 10.044], [5.981, 0.002, 14.791], [8.367, 9.901, 12.639], [4.92, 8.957, 16.069], [6.126, 5.781, 13.561]]}, "structure_after_r2SCAN": {"cell_angstrom": [10.5, 10.5, 29.0], "elements": "O O Si O O O O O O O Si O O O Si Si O O Si Si O O Si Si O O Si O Si Si O Si Si Si Si Si O Si Si O Si O Si O O O O O Si O O O O O O Si O O O O O O O Si O O Si O O O O O O Hf Hf Hf O O O Hf O O O O O Hf O O O Hf Hf Hf O O O Hf O O O O O Hf O O O O O O O Hf O O O O Hf O Hf O O Hf Hf O O O Hf O O O O O Hf O Hf Hf Hf Hf O Hf O O O Hf O Hf O O O O O Gd O O Li Gd Gd Gd Gd Li O O Gd O", "tags": "101000101101001011110110100000111000111111111010111100001000001000010111221122212111221111121222212112122121221211111212211122222221111211122221111111111111111111", "positions_angstrom": [[8.427, 8.7, 10.206], [10.096, 2.97, 6.227], [0.987, 9.608, 11.304], [10.276, 7.886, 8.35], [8.275, 9.634, 7.707], [0.673, 5.413, 7.468], [8.574, 5.082, 10.343], [6.567, 9.819, 5.562], [1.111, 6.463, 9.948], [1.885, 2.46, 16.572], [7.968, 6.648, 6.576], [1.08, 2.959, 13.402], [10.433, 0.871, 7.771], [6.603, 4.826, 8.568], [7.729, 5.817, 13.355], [10.237, 1.318, 6.217], [7.442, 1.675, 12.934], [-0.022, 7.429, 16.819], [7.814, 2.983, 12.11], [1.597, 5.333, 11.004], [8.426, 7.992, 5.72], [2.432, 0.76, 14.109], [3.487, 1.745, 9.972], [3.906, 7.888, 8.126], [3.176, 5.153, 10.797], [9.047, 0.356, 5.592], [1.273, 0.52, 8.602], [5.052, 3.951, 6.746], [8.095, 9.594, 6.094], [8.754, 8.41, 8.658], [6.654, 3.471, 11.006], [3.933, 9.403, 10.87], [1.001, 1.325, 13.505], [2.573, 0.771, 6.062], [4.541, 2.48, 7.197], [5.128, 10.182, 6.227], [2.474, 9.052, 11.535], [1.68, 4.466, 13.768], [8.792, 8.392, 11.792], [8.162, 6.994, 12.279], [6.963, 4.922, 10.136], [4.9, 9.742, 12.075], [1.062, 3.173, 17.728], [0.679, 4.049, 10.624], [1.249, 5.525, 12.577], [2.347, 10.496, 7.498], [3.82, 0.164, 9.867], [4.578, 6.407, 7.977], [9.661, 3.858, 10.208], [10.327, 0.782, 14.51], [5.914, 5.871, 10.835], [5.399, 2.875, 14.762], [7.896, 7.128, 8.145], [5.435, 1.147, 6.909], [3.135, 2.264, 6.401], [9.962, 4.317, 7.189], [9.069, 2.596, 11.086], [4.354, 2.448, 8.803], [2.32, 7.533, 7.887], [6.473, 6.124, 6.219], [8.878, 5.3, 6.466], [1.109, 0.936, 5.382], [4.186, 8.212, 9.715], [0.96, 6.769, 8.362], [9.624, 3.639, 8.636], [4.681, 8.892, 7.112], [5.628, 5.337, 7.369], [3.884, 2.277, 11.452], [3.78, 10.468, 5.303], [10.436, 8.483, 11.786], [4.926, 1.334, 17.478], [0.813, 9.942, 9.718], [5.647, 5.076, 21.524], [6.902, 1.574, 23.105], [8.525, 0.746, 18.128], [6.198, 2.415, 16.505], [8.37, 5.078, 21.71], [5.648, 1.575, 21.523], [5.61, -0.174, 23.48], [10.375, 8.484, 18.557], [5.608, 6.831, 23.479], [6.255, 6.91, 16.167], [5.747, 4.242, 17.277], [8.296, 8.262, 18.325], [0.355, 3.327, 23.472], [9.486, 6.827, 21.998], [0.692, 0.558, 12.055], [9.791, 6.667, 19.832], [8.575, 6.14, 14.662], [8.275, 7.058, 16.329], [1.729, 6.309, 16.595], [6.904, 8.573, 23.105], [8.236, 4.308, 12.916], [3.122, 1.578, 21.719], [5.651, 8.572, 21.522], [9.485, 3.327, 21.997], [0.356, -0.174, 23.472], [7.87, 1.216, 16.235], [8.372, 8.576, 21.711], [4.262, -0.143, 19.918], [8.139, 8.922, 15.505], [4.234, 6.83, 22.01], [8.526, 5.358, 17.409], [8.052, 6.825, 23.528], [2.797, 3.327, 23.532], [3.968, 6.77, 19.923], [5.609, 3.329, 23.48], [3.051, 9.417, 17.006], [8.05, 3.327, 23.524], [1.647, 8.576, 23.105], [5.22, 8.458, 18.202], [0.355, 6.827, 23.472], [9.619, 0.032, 19.842], [6.736, 6.223, 19.413], [4.989, 5.124, 18.942], [4.64, 3.345, 19.837], [7.945, 0.009, 14.506], [0.398, 5.071, 21.516], [3.315, 5.356, 17.81], [1.648, 5.074, 23.104], [6.904, 5.077, 23.105], [1.709, 7.449, 18.644], [10.079, 10.059, 17.333], [3.31, 4.44, 13.802], [9.485, -0.172, 21.999], [3.12, 8.579, 21.719], [2.796, -0.173, 23.534], [3.121, 5.078, 21.718], [0.395, 1.575, 21.517], [8.051, -0.175, 23.527], [4.236, -0.172, 22.01], [7.206, 2.293, 18.507], [6.677, 8.353, 19.462], [0.799, 1.224, 19.622], [3.291, 8.816, 18.881], [4.237, 3.329, 22.008], [9.423, 3.518, 19.972], [5.538, 1.433, 19.353], [1.774, 2.973, 19.234], [0.397, 8.572, 21.517], [8.368, 1.576, 21.711], [1.649, 1.576, 23.104], [2.794, 6.827, 23.532], [8.56, 5.162, 19.269], [6.971, -0.119, 19.246], [1.186, 5.102, 15.158], [10.318, 2.027, 17.984], [3.368, 6.991, 15.65], [1.927, 1.782, 9.422], [4.848, 5.24, 15.444], [0.741, 4.761, 17.774], [1.625, -0.468, 19.149], [9.039, 0.734, 11.756], [1.404, 0.356, 16.237], [1.748, 5.444, 19.687], [4.725, 4.382, 12.114], [4.624, 1.045, 13.404], [4.379, 6.346, 10.038], [5.918, -0.105, 14.754], [8.341, 9.669, 12.666], [4.952, 8.655, 15.959], [6.115, 5.629, 13.58]]}, "run_times": ["melt and quench of 2 cells with the learned potential PET-MAD, 64 runs (162 atoms): 2,185 to 7,418 s each on 4 vCPUs (AMD EPYC, Intel Xeon).", "r²SCAN relaxation in VASP, 126 runs (162 atoms): 1,263 to 5,955 s each on 16 vCPUs (AMD EPYC, Intel Xeon).", "HSE06 single point in VASP, 4 runs (162 atoms): 1,555 to 2,656 s each on 16 vCPUs (AMD EPYC)."]}